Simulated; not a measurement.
{"formula": "Rh7Sn3B2", "space_group": "Cmmm", "property": "relaxed structure and formation energy", "method": {"name": "r²SCAN", "program": "dft", "known_error": "On alloys and other crystals with few anions or none in our tests, it missed measured formation enthalpies by 0.05 eV per atom and volumes by 1.5% on average. Its competing phases and elements may have used any of our builds. Put on one zero, their energies agreed within 0.13 meV per atom in nine of ten, but about one magnetic run in fifty ended in another state."}, "notes": ["A learned potential took the relaxation's first steps, and DFT finished it. No distortion of lower symmetry was looked for, except any that an order of spins or orbitals brings, so the crystal may be unstable against one.", "The values with spin–orbit coupling rest on a further run, with no atom moved. All the others leave it out.", "The hull is built from a list of measured and predicted phases of these elements, in the same method. Most of those were relaxed by a learned potential and then loosely by DFT, which in a few left the potential's cell as it was.", "In our tests the cohesive energies of 22 transition metals missed by 0.4 eV per atom on average, and a compound carries its elements' errors in proportion.", "The states at the Fermi level are averaged over about 0.1 eV.", "A label such as Rh1 counts that element's sites, in the structure's order.", "Our list of phases has no other structure of this formula, so none was compared.", "r²SCAN puts grey tin, the reference for Sn, about 0.1 eV per atom too far below white tin, the metal (against the real difference in Mehl et al., arXiv:2010.07168). So a metal's formation energy can be about 0.1 eV too high for each Sn atom, as our fit to measured intermetallics also finds, with a wide scatter. That changes its energy above the hull only where elemental Sn is a competing phase."], "structure": {"cell": {"a": 4.107, "b": 20.554, "c": 4.097}, "sites": [["Rh", "2a", 0, 0, 0], ["Rh", "4i", 0, 0.2032, 0], ["Rh", "4i", 0, 0.398, 0], ["Rh", "4j", 0, 0.0938, 0.5], ["Sn", "2c", 0.5, 0, 0.5], ["Sn", "4j", 0, 0.3081, 0.5], ["B", "4i", 0, 0.1046, 0]], "relaxed_in": "r²SCAN", "before_relaxation": {"source": "a calculated one from the Alexandria database", "space_group": "Cmmm", "cell": {"a": 4.143, "b": 20.759, "c": 4.141}, "sites": [["Rh", "2a", 0, 0, 0], ["Rh", "4i", 0, 0.2028, 0], ["Rh", "4i", 0, 0.399, 0], ["Rh", "4j", 0, 0.0945, 0.5], ["Sn", "2c", 0.5, 0, 0.5], ["Sn", "4j", 0, 0.3083, 0.5], ["B", "4i", 0, 0.1042, 0]]}}, "values": {"formation_energy_eV_per_atom": -0.388, "energy_above_hull_meV_per_atom": 81, "cohesive_energy_eV_per_atom": 5.41, "band_gap_eV": 0.0, "states_at_fermi_level_per_eV_per_atom": 0.33, "unenhanced_sommerfeld_coefficient_mJ_per_K2_per_mol_of_atoms": 0.78, "density_g_per_cm3": 10.54, "volume_Å3_per_atom": 14.41, "magnetic_order": "none", "formation_energy_with_spin_orbit_eV_per_atom": -0.382, "band_gap_with_spin_orbit_eV": 0.0, "states_at_fermi_level_with_spin_orbit_per_eV_per_atom": 0.32, "dimensions_of_bonding": 3, "is_polar": false, "nearest_neighbours_Å": {"Rh–B": 2.03, "Rh–Sn": 2.76}, "neighbours": {"Rh1, Rh3 and Rh4": "2 B at 2.05 to 2.15 Å (168 to 180° apart), 8 Rh at 2.81 to 3.04 Å and 4 Sn at 2.76 to 2.93 Å", "Rh2": "1 B at 2.03 Å, 6 Rh (2 at 2.81, 2 at 2.92 and 2 at 3.04 Å) and 6 Sn (4 at 2.91 and 2 at 2.97 Å)", "Sn1": "12 Rh (4 at 2.82, 4 at 2.90 and 4 at 2.93 Å) [cuboctahedron]", "Sn2": "10 Rh at 2.76 to 2.97 Å and 2 Sn at 3.15 Å", "B": "6 Rh at 2.03 to 2.15 Å [BRh₆ octahedron, angles 84 to 96°]"}, "lowest_mixture_of_other_formulas": [{"formula": "Rh3SnB", "space_group": "P4/mbm", "share_of_atoms": 0.694, "formation_energy_eV_per_atom": -0.452, "structure_is_from": "OQMD"}, {"formula": "Rh6Sn4B", "space_group": "P6_3/mmc", "share_of_atoms": 0.306, "formation_energy_eV_per_atom": -0.507, "structure_is_from": "the Materials Project"}], "energy_above_that_mixture_meV_per_atom": 81}, "notes_on_the_results": {"notes": ["The formation energy is relative to fcc Rh, grey Sn and α-rhombohedral B.", "No lower state came from starting with parallel spins."]}, "run_times": {"relaxation_and_ground_state": ["The learned potential PET-MAD, first guess at the structure, which DFT may not use (12 atoms): 21 s on 4 vCPUs (AMD EPYC).", "r²SCAN single point, 4 runs (12 atoms): from 24 s (243 k-points, light settings) to 51 s (243 k-points, spin-polarised, light settings) on 4 vCPUs (Intel Xeon), summing to 2.6 min.", "r²SCAN single point (12 atoms, 560 k-points): 19 s on 16 vCPUs (Intel Xeon).", "r²SCAN relaxation (12 atoms, 270 k-points, 6 steps): 18 s on 16 vCPUs (Intel Xeon).", "r²SCAN single point with band energies (12 atoms, 240 k-points, bands at 212 k-points): 16 s on 16 vCPUs (AMD EPYC).", "r²SCAN single point with density of states (12 atoms, 100 k-points, 800-point k-mesh for the density of states): 7 s on 16 vCPUs (AMD EPYC).", "r²SCAN+SOC single point with density of states (12 atoms, 100 k-points, 800-point k-mesh for the density of states): 22 s on 16 vCPUs (AMD EPYC).", "Together these used 34 vCPU-minutes."]}}